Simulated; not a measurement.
{"formula": "Ca2GeO4", "space_group": "Fddd", "property": "electronic permittivity and Born charges", "method": {"name": "HSE06 perturbation theory, with the ions held, on the structure from r²SCAN", "program": "dft", "known_error": "In our tests of HSE06 on 19 crystals without moments, the electronic permittivity was typically 2% from the measured one, and at worst 35% too low."}, "notes": ["The indices and the reflectance, at normal incidence, hold well below the gap and above the vibrations, and the polarisability is by Clausius and Mossotti's relation. A single permittivity is a mean over directions, and the single index and the reflectance follow from the mean electronic permittivity. The principal indices are listed lowest first, and the birefringence is their spread.", "Tensors have x along a and y in the plane of a and b, and a Born tensor is that of the atom at its site's listed position, with a row for each direction of the field.", "The structure's stability wasn't tested in HSE06.", "The remaining notes are on the crystal's structure and ground state.", "The gap in r²SCAN is typically 20 to 30% too narrow, by our tests."], "structure": {"origin_choice": 2, "cell": {"a": 6.308, "b": 10.105, "c": 12.242}, "sites": [["Ca", "16f", 0.125, 0.4371, 0.125], ["Ge", "8a", 0.125, 0.125, 0.125], ["O", "32h", 0.0371, 0.2629, 0.447]], "relaxed_in": "r²SCAN", "starting_structure": "a calculated one from the Alexandria database"}, "values": {"electronic_permittivity": 2.97, "refractive_index": 1.72, "principal_refractive_indices": [1.717, 1.723, 1.734], "birefringence": 0.017, "reflectance_below_the_gap": 0.071, "electronic_polarisability_Å3_per_formula_unit": 9.24, "electronic_permittivity_tensor": [[2.97, 0, 0], [0, 3.01, 0], [0, 0, 2.95]], "born_charges_e": [{"site": "Ca", "mean": 2.37, "tensor": [[2.37, 0, -0.01], [0, 2.21, 0], [-0.02, 0, 2.54]]}, {"site": "Ge", "mean": 2.9, "tensor": [[2.84, 0, 0], [0, 3.2, 0], [0, 0, 2.64]]}, {"site": "O", "mean": -1.91, "tensor": [[-1.89, 0.28, -0.26], [0.31, -1.91, 0.03], [-0.32, 0.06, -1.93]]}]}, "ground_state": {"method": "r²SCAN", "program": "dft", "energy_above_hull_meV_per_atom": 26, "magnetic_order": "none"}, "notes_on_the_results": {"notes": ["The remaining notes are on the crystal's structure and ground state.", "The crystal lies 26 meV per atom above another structure of this formula, a measured one (COD 2104154) in space group Pnma."]}, "run_times": {"this_property": ["HSE06 single point (14 atoms, 16 k-points): 8 s on 16 vCPUs (AMD EPYC).", "HSE06 DFPT permittivity and Born charges with their ground state (14 atoms, 16 k-points, further k-points of its own for the field's response): 32 s on 16 vCPUs (AMD EPYC).", "Together these used 11 vCPU-minutes."]}}